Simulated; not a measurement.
{"formula": "Cd2PdPuO6", "space_group": "C2/m", "property": "magnetic ground state among collinear orders", "method": {"name": "r²SCAN", "program": "dft", "known_error": "On compounds of Ce, Yb and the actinides in our tests, it told rightly whether a magnet has a net moment or is an antiferromagnet in 29 of 41, and gave moments to 30 of 43 that have no magnetic order."}, "notes": ["The moments are spins alone, and a site's is that within a sphere whose radius is about 0.4 of its atom's shortest bond.", "A label such as O1 counts that element's sites, in the structure's order.", "The values with spin–orbit coupling rest on a further run, with no atom moved and the spins started along c. All the others leave it out. A small change in an actinide's spin doesn't show that the coupling matters little.", "A partly filled 5f shell has several states in r²SCAN, and a calculation can end in one that is up to 0.1 eV per atom above the lowest, with another gap and another ranking of the magnetic orders.", "The moments on plutonium are the spins alone, without the orbital moment, which opposes the spin and is usually as large or larger. The real moments on plutonium, and their order, may be quite different, or they may vanish.", "r²SCAN puts the filled 5f levels of plutonium too high and the empty ones too low, so the real gap may be much wider than r²SCAN's, as it was by 1.5 to 2 eV in our tests of three dioxides.", "With spin–orbit coupling a gap in r²SCAN is usually too narrow, so it needn't be nearer the real one than the gap without."], "caution": "Some of these results are doubtful; see the notes after them.", "values": {"magnetic_order": "antiferromagnetic", "kind_of_order_is_decided_in_this_method": true, "net_moment_μB_per_formula_unit": 0.0, "site_moments_μB": {"Pu": [1.96, -1.96], "O1": [0.1, -0.1], "O2": [0.05, -0.05]}, "with_spin_orbit": {"sizes_of_spin_moments_μB": {"Pu": 1.81}}, "without_it_on_the_same_k_points": {"sizes_of_spin_moments_μB": {"Pu": 1.96}}, "list_of_orders": [{"order": "the ground state's order (spins opposed in all of the Pu–Pu pairs at 5.10 Å, all at 5.64 Å and half at 6.12 Å)", "energy_meV_per_magnetic_atom": -2.3}, {"order": "spins opposed in all of the Pu–Pu pairs at 5.10 Å, none at 5.64 Å and all at 6.12 Å", "energy_meV_per_magnetic_atom": -1.3}, {"order": "spins opposed in all of the Pu–Pu pairs at 5.10 Å, none at 5.64 Å and none at 6.12 Å", "energy_meV_per_magnetic_atom": -1.2}, {"order": "parallel spins", "energy_meV_per_magnetic_atom": 0}]}, "structure": {"cell": {"a": 10.866, "b": 5.642, "c": 5.098, "beta": 117.09}, "sites": [["Cd", "4i", 0.2426, 0, 0.682], ["Pd", "2a", 0, 0, 0], ["Pu", "2d", 0, 0.5, 0.5], ["O", "4i", 0.329, 0, 0.1593], ["O", "8j", 0.0911, 0.2374, 0.3235]], "relaxed_in": "r²SCAN", "starting_structure": "a calculated one from the Alexandria database"}, "ground_state": {"method": "r²SCAN", "program": "dft", "energy_above_hull_meV_per_atom": 84}, "notes_on_the_results": {"notes": ["By their coarse meshes of k-points, the list's energies can be several meV off.", "Spins are opposed in all of the Pu–Pu pairs at 5.10 Å and in all at 5.64 Å. The spins form alternating (1 1 −1) layers, 3.8 Å apart.", "This is the lowest state found from seven collinear starts. The list's distances and energies, per Pu, are from rougher runs with fewer k-points, on the structure relaxed from parallel spins. With the full k-points, and relaxed only where that promised a gain, this state lies 2.4 meV per Pu below parallel spins. Relaxing this order promised next to no gain, so its structure is the one to which the parallel start relaxed. The list leaves out further states, from +0.2 up."]}}